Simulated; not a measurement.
{"formula": "ScPO4", "space_group": "I4_1/amd", "property": "relaxed structure and ground state", "method": {"name": "revPBE+D3", "program": "dft", "in_general": "The crystal is relaxed with density functional theory in a plane-wave PAW code, using revPBE+D3, with spin. That is revPBE, a GGA functional, with the D3(BJ) correction for dispersion forces. DFT starts from a learned potential's guess (PET-MAD or PET-OMat) where that lies near the starting structure, and from the starting structure too where the guess goes far. A few collinear magnetic orders are tried wherever a moment survives, and the relaxation keeps the starting symmetry unless such an order lowers it. All this is at 0 K, for perfectly ordered crystals, without zero-point energy, spin–orbit coupling or a Hubbard U."}, "values": {"volume_Å3_per_atom": 10.54, "density_g_per_cm3": 3.67, "formation_energy_eV_per_atom": -2.856, "band_gap_eV": 4.68, "least_direct_gap_eV": 4.92, "magnetic_order": "none"}, "structure": {"origin_choice": 2, "cell": {"a": 6.592, "c": 5.824}, "sites": [["Sc", "4a", 0, 0.75, 0.125], ["P", "4b", 0, 0.25, 0.375], ["O", "16h", 0, 0.0686, 0.206]], "relaxed_in": "revPBE+D3", "starting_structure": "a measured one from the Crystallography Open Database", "before_relaxation": {"space_group": "I4_1/amd", "origin_choice": 2, "cell": {"a": 6.589, "c": 5.806}, "sites": [["Sc", "4a", 0, 0.75, 0.125], ["P", "4b", 0, 0.25, 0.375], ["O", "16h", 0, 0.07, 0.2067]]}}, "measured": ["Measured at an unlisted temperature: a = 6.589 Å and c = 5.806 Å (Bernhard et al., American Mineralogist 83, 625, 1998; COD 9001949). The relaxed volume is 0.4% larger. In the measured cell, the relaxed fractional coordinates put every atom within 0.01 Å of its measured place."], "notes_on_the_results": {"notes": ["Relaxed ScPO₄: space group I4_1/amd, 12 atoms in the primitive cell, 10.54 Å³ per atom, 3.67 g/cm³", "Neighbours: Sc has 8 O (4 at 2.15 and 4 at 2.27 Å) [distorted ScO₈ triangular dodecahedron]. P has 4 O at 1.55 Å. O has 1 P at 1.55 Å and 2 Sc at 2.15 and 2.27 Å. The shortest Sc–Sc distance is 3.60 Å.", "Formation energy: −2.856 eV per atom, from hcp Sc (space group P6_3/mmc), black P (space group Cmce; measured enthalpies usually start from red P or else from white P, which lies higher) and O₂ molecules.", "Magnetism: no moments survive from a start with parallel spins.", "Band gap (revPBE+D3): 4.68 eV, indirect, from Γ to a point near k = (0.57, 0.43, 0.43). The least direct gap is 4.92 eV, at Γ. Here k is in the reciprocal axes of the conventional cell."]}, "run_times": {"this_calculation": ["revPBE+D3 single point, 2 runs (12 atoms): 4 s (72 k-points, spin-polarised) and 5 s (7×7×7 k-mesh) on 4 vCPUs (Intel Xeon).", "revPBE+D3 relaxation (12 atoms, 72 k-points, 6 steps): 6 s on 4 vCPUs (Intel Xeon).", "revPBE+D3 single point with band energies, 3 runs (12 atoms, 72 k-points): from 4 s (bands at 31 k-points) to 5 s (bands at 60 k-points) on 4 vCPUs (Intel Xeon), summing to 13 s.", "s-dftd3, D3 dispersion energies at several volumes (12 atoms): 1 s on 4 vCPUs (AMD EPYC).", "Together these used 1.9 vCPU-minutes."]}}